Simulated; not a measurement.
{"formula": "Sc2N", "space_group": "P6_3mc", "property": "plasma frequency and Fermi velocity", "method": {"name": "r²SCAN", "program": "The DFT code and BoltzTraP2 26.3.1", "known_error": "In our tests on 28 metals, its plasma frequencies missed the measured ones by 13% in the median and were mostly too high, most of all in the magnets Fe and FeSn, at 1.7 and 2.6 times the measured."}, "notes": ["BoltzTraP2 interpolated the bands from 660 irreducible k-points. The sums over the Fermi surface are at 300 K, without spin–orbit coupling. The plasma frequency is Drude's, unscreened. All electrons are taken to have one mean free path λ, which isn't calculated. Correlations that make electrons heavier are left out.", "These are the figures of the magnetic order that is given, and can change much with that order."], "caution": "The crystal's structure or ground state is in some doubt; see the notes after the results.", "values": {"plasma_frequency_eV": 2.28, "rms_fermi_velocity_1e5_m_per_s": 3.0, "resistivity_times_mean_free_path_1e-16_ohm_m2": 29.1, "lowest_plasma_frequency_eV": 0.39, "highest_plasma_frequency_eV": 2.78, "resistivity_times_mean_free_path_along_best_axis_1e-16_ohm_m2": 19.6, "resistivity_times_mean_free_path_along_worst_axis_1e-16_ohm_m2": 886}, "structure": {"cell": {"a": 3.221, "c": 10.721}, "sites": [["Sc", "2a", 0, 0, 0], ["Sc", "2b", "1/3", "2/3", 0.2276], ["N", "2b", "1/3", "2/3", 0.6111]], "relaxed_in": "r²SCAN", "starting_structure": "a calculated one from the Alexandria database"}, "ground_state": {"method": "r²SCAN", "program": "dft", "energy_above_hull_meV_per_atom": 51, "magnetic_order": "antiferromagnetic"}, "notes_on_the_results": {"notes": ["The plasma frequency is 2.78 eV in the ab plane and 0.39 along c, with a root mean square of 2.28. On their own k-mesh, these sums have 0.36 states per eV and atom at the Fermi level.", "The resistivity times λ is 19.6 × 10⁻¹⁶ Ω m² in the ab plane and 886 along c, with a harmonic mean of 29.1.", "The remaining notes are on the crystal's structure and ground state.", "DFT often gives a metal weak moments that the real one lacks, so this one's may not be real."]}, "run_times": {"this_property": ["r²SCAN single point with band energies, 5 runs (6 atoms, 1,125 k-points, spin-polarised): from 19 s (bands at 104 k-points) to 32 s (bands at 320 k-points) on 16 vCPUs (AMD EPYC), summing to 2.0 min.", "BoltzTraP2, band interpolation and Boltzmann transport, 3 runs (6 atoms, 6 bands): from 5 s (104 irreducible k-points) to 8 s (660 irreducible k-points) on 4 vCPUs (AMD EPYC), summing to 19 s.", "Together these used 33 vCPU-minutes."]}}